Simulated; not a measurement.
{"formula": "Rb2GeTeO6", "space_group": "R3", "property": "relaxed structure and formation energy", "method": {"name": "r²SCAN", "program": "dft", "known_error": "On oxides and halides in our tests, it missed measured formation enthalpies by 0.07 eV per atom and volumes by 1% on average. Its competing phases and elements may have used any of our builds. Put on one zero, their energies agreed within 0.13 meV per atom in nine of ten, but about one magnetic run in fifty ended in another state."}, "notes": ["A learned potential took the relaxation's first steps, and DFT finished it. No distortion of lower symmetry was looked for, except any that an order of spins or orbitals brings, so the crystal may be unstable against one.", "The values with spin–orbit coupling rest on a further run, with no atom moved. All the others leave it out.", "The hull is built from a list of measured and predicted phases of these elements, in the same method. Most of those were relaxed by a learned potential and then loosely by DFT, which in a few left the potential's cell as it was.", "A label such as Rb1 counts that element's sites, in the structure's order.", "Our list of phases has no other structure of this formula, so none was compared.", "The gap in r²SCAN is typically 20 to 30% too narrow, by our tests."], "structure": {"cell": {"a": 5.23, "c": 19.614}, "sites": [["Rb", "3a", 0, 0, 0], ["Rb", "3a", 0, 0, 0.2769], ["Ge", "3a", 0, 0, 0.4727], ["Te", "3a", 0, 0, 0.8037], ["O", "9b", 0.0011, 0.5979, 0.1943], ["O", "9b", 0.0052, 0.4056, 0.0817]], "relaxed_in": "r²SCAN", "before_relaxation": {"source": "a calculated one, made by putting other elements into a structure from the Materials Project or the Crystallography Open Database and relaxing it with the learned potential PET-OMat", "space_group": "R3", "cell": {"a": 5.314, "c": 19.943}, "sites": [["Rb", "3a", 0, 0, 0], ["Rb", "3a", 0, 0, 0.2715], ["Ge", "3a", 0, 0, 0.4701], ["Te", "3a", 0, 0, 0.8013], ["O", "9b", 0.0007, 0.5953, 0.192], ["O", "9b", 0.0047, 0.4074, 0.0791]]}}, "values": {"formation_energy_eV_per_atom": -1.603, "energy_above_hull_meV_per_atom": 29, "cohesive_energy_eV_per_atom": 4.07, "band_gap_eV": 3.5, "gap_is_direct": false, "least_direct_gap_eV": 3.68, "density_g_per_cm3": 5.01, "volume_Å3_per_atom": 15.49, "magnetic_order": "none", "formation_energy_with_spin_orbit_eV_per_atom": -1.596, "band_gap_with_spin_orbit_eV": 3.5, "least_direct_gap_with_spin_orbit_eV": 3.67, "dimensions_of_bonding": 3, "is_polar": true, "nearest_neighbours_Å": {"Ge–O": 1.92, "Te–O": 1.95, "Rb–O": 2.65}, "neighbours": {"Rb1": "6 O (3 at 2.65 and 3 at 3.16 Å) [3 more O at 3.51 Å]", "Rb2": "6 O (3 at 2.66 and 3 at 3.13 Å) [3 more O at 3.52 Å]", "Ge": "6 O (3 at 1.92 and 3 at 1.93 Å) [GeO₆ octahedron, angles 78 to 104°]", "Te": "6 O at 1.95 Å [TeO₆ octahedron, angles 77 to 104°]", "O1": "1 Ge at 1.92 Å, 1 Te at 1.95 Å (Ge–O–Te 102°) and 2 Rb at 2.66 and 3.16 Å", "O2": "1 Ge at 1.93 Å, 1 Te at 1.95 Å (Ge–O–Te 102°) and 2 Rb at 2.65 and 3.13 Å"}, "shortest_distances_of_other_pairs_Å": {"Rb–Rb": 3.22, "Rb–Ge": 3.84}, "lowest_mixture_of_other_formulas": [{"formula": "Rb2TeO4", "space_group": "P4_122", "share_of_atoms": 0.467, "formation_energy_eV_per_atom": -1.517, "structure_is_by_analogy": true}, {"formula": "Rb2Ge4O9", "space_group": "P-3c1", "share_of_atoms": 0.333, "formation_energy_eV_per_atom": -1.915, "structure_is_from": "the Materials Project"}, {"formula": "Rb2GeTe3O12", "space_group": "R-3m", "share_of_atoms": 0.2, "formation_energy_eV_per_atom": -1.428, "structure_is_by_analogy": true}], "energy_above_that_mixture_meV_per_atom": 29}, "notes_on_the_results": {"notes": ["Through its 6 O, Ge shares edges with 3 Te. Through its 6 O, Te shares edges with 3 Ge. That count leaves out Rb.", "The strongest bonds, judged by their lengths, form a three-dimensional network, which would be layers without the Rb–O bonds of 3.13 Å or more.", "The formation energy is relative to bcc Rb, diamond Ge, trigonal Te and O₂ molecules.", "No moments survive from a start with parallel spins.", "The band gap is indirect, from a point near k = (0.12, 0.15, 1.31) to Γ. The least direct gap lies at Γ. Here k is in the reciprocal axes of the conventional cell."]}, "run_times": {"relaxation_and_ground_state": ["The learned potential PET-MAD, first guess at the structure, which DFT may not use (10 atoms): 13 s on 4 vCPUs (Intel Xeon).", "r²SCAN single point, 3 runs (10 atoms): from 5 s (49 k-points) to 44 s (245 k-points) on 4 vCPUs (AMD EPYC), summing to 76 s.", "r²SCAN relaxation (10 atoms, 81 k-points, 6 steps): 16 s on 4 vCPUs (Intel Xeon Platinum 8488C).", "r²SCAN single point with band energies, 2 runs (10 atoms, 81 k-points): 10 s (bands at 18 k-points) and 16 s (bands at 69 k-points) on 4 vCPUs (AMD EPYC).", "r²SCAN+SOC single point with band energies (10 atoms, 49 k-points, bands at 11 k-points): 12 s on 4 vCPUs (Intel Xeon 6975P-C).", "Together these used 9.5 vCPU-minutes."]}}